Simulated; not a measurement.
{"formula": "SnNTe", "space_group": "P2_1/c", "property": "Mössbauer parameters", "of": {"nucleus": "119Sn"}, "method": {"name": "r²SCAN+rVV10", "program": "dft", "known_error": "In our tests its isomer shifts missed 27 measured ones by 0.12 mm/s on average, and its splittings were typically a quarter off, and too large for tin(II)."}, "notes": ["The parameters are for atoms at rest. Velocities are for the γ ray of 23.87 keV. The splitting has the sign of eQVzz, for the excited level's tabulated quadrupole moment Q of −132 mb (Stone, IAEA, INDC(NDS)-0833, 2021).", "The isomer shift is against CaSnO₃ or SnO₂, from the density at the nucleus by a straight line that is fitted to the measured shifts of 27 sites. How well it ranks similar crystals hasn't been tested.", "Spin–orbit coupling is left out, which can move the gradients at and beside Sn and Te. In our tests it moved some heavy elements' by next to nothing, and Bi's in Bi₂Se₃ by over half.", "The remaining notes are on the crystal's structure and ground state.", "Without spin–orbit coupling, a narrow gap in r²SCAN+rVV10 of a compound of Sb, Te, Hg or Tl can be too wide as well as too narrow.", "With spin–orbit coupling a gap in r²SCAN+rVV10 is usually too narrow, so it needn't be nearer the real one than the gap without."], "structure": {"cell": {"a": 9.762, "b": 4.502, "c": 9.012, "beta": 102.69}, "sites": [["Sn", "4e", 0.1399, 0.2483, 0.4075], ["N", "4e", 0.4854, 0.0978, 0.9638], ["Te", "4e", 0.1641, 0.7505, 0.164]], "relaxed_in": "r²SCAN+rVV10", "starting_structure": "a calculated one from the Alexandria database"}, "values": {"sites": {"Sn": {"isomer_shift_mm_per_s": 3.44, "quadrupole_splitting_mm_per_s": 0.47, "Vzz_1e21_V_per_m2": -5.64, "asymmetry": 0.04, "Vzz_axis": "towards a neighbouring Te"}}}, "ground_state": {"method": "r²SCAN+rVV10", "program": "dft", "energy_above_hull_meV_per_atom": 77, "magnetic_order": "none"}, "notes_on_the_results": {"notes": ["By Löwdin's projections, Sn's valence shell holds 1.87 s and 1.94 p electrons, of which the p orbital along the axis of Vzz holds 0.64 electrons, and the two across it 0.65 each on average. These counts move charge from anions to cations, so they compare only between sites with like neighbours, and to about 0.03 electron. In our tests an imbalance of under 0.2 electron followed the gradient poorly. In a few test crystals an s electron was worth about +3.6 mm/s of shift, and a p electron −0.4."]}, "run_times": {"this_property": ["r²SCAN+rVV10 single point with electric field gradients (12 atoms, 100 k-points): 12 s on 16 vCPUs (AMD EPYC).", "r²SCAN+rVV10 single point (12 atoms, 100 k-points): 18 s on 16 vCPUs (AMD EPYC).", "Together these used 8.0 vCPU-minutes."]}}